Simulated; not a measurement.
{"fragment": "CH3CH(CH3)NCHCNC(CH2)CH3", "formula": "C8H13N2", "face": "Ni(111)", "about": "Part of a network of reactions for the thermal atomic layer deposition of Ni on itself. The slab was cut from the crystal at rev-vdW-DF2's lattice (a = 3.497 Å), and is 6.1 Å thick, with its lowest 50% of atoms held. It's a magnet in rev-vdW-DF2, with up to 0.7 μB on an atom, and the learned potentials that proposed its structures take no spin. In rev-vdW-DF2's tests of this slab with Cl, CO and an adatom, a finer k-mesh than the energies' moved an energy of adsorption by up to 0.01 eV (0.8%), a wider cell (where the site was the same) by 0.007 eV (0.4%), and more held layers by 0.01 eV (0.6%), where the percentages are of those energies' mean size. r²SCAN+rVV10 makes the clean slab a stronger magnet than rev-vdW-DF2 does (0.81 μB an atom against 0.65), and can stand apart on it: counted from CH₄ and H₂, it puts a C atom 0.48 eV higher, against at most 0.13 on the pure metals without spin.", "method": "Plane-wave PAW DFT. rev-vdW-DF2 made the structures and vibrations, from starts that learned potentials proposed, and r²SCAN+rVV10, optB88-vdW and RPBE are single points on those structures. optB88-vdW is close kin to rev-vdW-DF2, so their agreement shows little, and RPBE has no dispersion, so it binds large fragments too weakly. A star marks what is adsorbed. Each fragment is alone in its cell on a clean face, where a film that grows is crowded and rough. Energies are electronic, with no zero-point energy unless they say so. The slab is Ni100, with its lowest 50 atoms held, in a cell of 1.32 nm² by 22.5 Å, with a dipole correction. Its k-mesh is 2×2 shifted for structures and 2×2 shifted for energies, which are extrapolated from a Gaussian smearing of 0.2 eV. Each energy had a search for lower electronic states. rev-vdW-DF2's also tested for a magnet, and the other methods have spin only where it found one. Free molecules and solids were relaxed in rev-vdW-DF2 too, in cells and meshes of their own, and each method has one cutoff for them and the slab. Atoms count as bonded within 1.22 times the sum of their covalent radii plus 0.1 Å, and hollows of different stacking aren't told apart. Wavenumbers are with the slab held still, so by the reduced mass the stretch of a bond to one of its atoms is too low, by up to about half where that atom is much the lighter.", "search": "The learned potential PET-MAD relaxed 112 starts, which were made by docking it at random sites. It then tried 96 changes to the lowest. Another learned potential relaxed 144 more starts. DFT relaxed 4 of the proposed structures.", "known_errors": ["Against 9 binding energies of H, O and small molecules on Ru, Rh and Ir, derived from measurements, the mean absolute error was 0.33 eV (29% of the mean size) in rev-vdW-DF2, 0.49 (43%) in r²SCAN+rVV10, 0.33 (29%) in optB88-vdW and 0.29 (25%) in RPBE. In rev-vdW-DF2, all of them were too strong. RPBE's error is mostly that of NH₃ and two alkanes, which it binds too weakly or not at all. In rev-vdW-DF2, 7 differences between them of over 0.2 eV (0.61 on average) were 25% off, and 100% had the right sign. So rev-vdW-DF2 missed our pass mark (0.2 eV and 25%, with differences under 50% off and 85% right in sign). Trends between faces are barely tested. No measured case had a halogen, a precursor or a large ligand, or was on Mo or a compound.", "A random 75 early fragments were searched again, about three times as hard and from another seed. In rev-vdW-DF2 that found a state over 0.1 eV lower (3% of a mean formation energy) in 6 of them, by at most 0.8 eV. The larger ones among them had had about 50 to 65 starts on PET-MAD, where later ones have 112."], "first_starts_that_became_something_else_on_PET-MAD": {"cyclo[C(CH3)CH2N(CH(CH3)2)CHCN]*": 1, "CH3CH(CH3)NCH* + CH3C(CH2)NC*": 1, "CH3CH(CH3)NCCNC(CH2)CH3* + H*": 1}, "formation_energy_eV": {"reaction": "8 CH4(g) + 2 NH3(g) → CH3CH(CH3)NCHCNC(CH2)CH3* + 12.5 H2(g)", "rev-vdW-DF2": 6.91, "r²SCAN+rVV10": 7.69, "optB88-vdW": 6.9, "RPBE": 10.84, "range": "3.94 eV, 49% of their mean size (0.79 eV without RPBE)", "signs": "agree"}, "in_rev-vdW-DF2": {"bonded": "C to 2 Ni (×2); C to 1 Ni (×2); N to 1 Ni; N to 2 Ni", "bonds_to_the_slab_Å": {"C1–Ni(s)": [2.1, 2.18], "C4–Ni(s)": [2.11], "N9–Ni(s)": [1.91], "C10–Ni(s)": [1.87, 2.03], "C11–Ni(s)": [2.06], "N13–Ni(s)": [1.94, 1.98]}, "own_bonds_Å": {"C1–C4": 1.44, "C4–C5": 1.5, "C4–N9": 1.38, "N9–C10": 1.4, "C10–C11": 1.43, "C11–N13": 1.41, "N13–C14": 1.5, "C14–C16": 1.53, "C14–C20": 1.53}, "bader_charge_e": -0.88, "bader_charges_e": {"C1": -0.22, "C4": 0.36, "C5": 0.02, "N9": -1.03, "C10": 0.13, "C11": 0.28, "N13": -0.98, "C14": 0.32, "C16": 0.02, "C20": 0.01}, "work_function_eV": {"clean": 5.34, "with_it": 4.27}, "d_band_centre_of_the_bonded_atoms_when_clean_eV": -1.46, "moment_of_the_cell_μB": {"clean": 64.57, "with_it": 62.09}, "largest_move_of_a_slab_atom_Å": 0.16, "wavenumbers_cm-1": "73 77 92 119 134 177 186 191 200 219 231 251 275 304 332 380 393 406 433 455 474 531 592 626 709 775 814 831 899 906 922 950 963 984 1000 1022 1076 1101 1124 1149 1198 1243 1268 1281 1323 1333 1342 1344 1361 1372 1414 1424 1425 1428 1441 1448 2629 2843 2916 2932 2935 2985 2998 3000 3005 3009 3013 3029 3033", "poses_and_their_eV_above_it_on_the_structures_mesh": [["C to 2 Ni (×2); C to 1 Ni (×2); N to 1 Ni; N to 2 Ni", 0.0], ["C to 2 Ni (×2); C to 1 Ni; N to 2 Ni; N to 1 Ni", 0.03], ["C to 2 Ni (×2); C to 1 Ni (×2); N to 1 Ni; N to 2 Ni", 0.09]], "structure_Å": "C1 0.00 0.00 1.83; H2 -1.05 -0.40 1.90; H3 0.10 0.95 2.37; C4 1.01 -0.99 2.10; C5 2.16 -0.72 3.03; H6 2.42 0.35 3.03; H7 3.05 -1.30 2.74; H8 1.87 -1.02 4.05; N9 0.71 -2.30 1.76; C10 1.72 -3.21 1.44; C11 1.82 -4.53 1.95; H12 1.18 -4.85 2.79; N13 2.94 -5.33 1.61; C14 3.66 -5.98 2.76; H15 4.48 -6.55 2.28; C16 4.27 -4.90 3.64; H17 4.90 -5.36 4.42; H18 3.49 -4.30 4.14; H19 4.91 -4.22 3.04; C20 2.78 -6.96 3.54; H21 1.96 -6.45 4.07; H22 2.35 -7.71 2.86; H23 3.39 -7.47 4.29; Ni(s) -1.26 -0.20 0.06; Ni(s) 1.23 -0.21 0.15; Ni(s) -0.08 -2.41 0.03; Ni(s) 1.13 -4.52 0.01; Ni(s) 2.61 -2.42 -0.01; Ni(s) 2.47 -6.59 0.15; Ni(s) 3.83 -4.55 0.07"}, "doubts": ["Some of these results are doubtful; see the notes after them."], "notes_on_the_results": {"doubts": ["It changes the cell's moment by -2.5 μB in rev-vdW-DF2, but by -0.4 in r²SCAN+rVV10, so their magnetic states may differ."]}, "run_times": ["a search for a fragment's poses with the learned potential PET-MAD (123 atoms): 1,114 s on 16 vCPUs (Intel Xeon).", "relaxations with a learned potential, and not DFT (123 atoms): 28 s on one shared H100.", "rev-vdW-DF2 relaxation of a slab, 5 runs (100 to 123 atoms): 535 to 738 s each on 16 vCPUs (AMD EPYC, Intel Xeon).", "rev-vdW-DF2 single point on a slab, with a search for lower electronic states, 4 runs (100 to 123 atoms): 277 to 447 s each on 16 vCPUs (AMD EPYC, Intel Xeon).", "r²SCAN+rVV10 single point on a slab, with a search for lower electronic states, 2 runs (100 to 123 atoms): 543 to 874 s each on 16 vCPUs (AMD EPYC).", "optB88-vdW single point on a slab, with a search for lower electronic states, 2 runs (100 to 123 atoms): 252 to 272 s each on 16 vCPUs (AMD EPYC).", "RPBE single point on a slab, with a search for lower electronic states, 2 runs (100 to 123 atoms): 229 to 310 s each on 16 vCPUs (AMD EPYC, Intel Xeon).", "rev-vdW-DF2 force constants of an adsorbate by finite differences in the DFT code, 4 runs (123 atoms): 1,397 to 2,057 s each on 16 vCPUs (AMD EPYC)."]}